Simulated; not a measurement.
{"material": "amorphous SiO₂/largely crystalline HfO₂ with an oxide layer of 75% Ga and 25% Ti", "family": "dipole layers between amorphous silica and largely crystalline hafnia", "design": {"dopant": "Ga", "codopant": "Ti", "share": 25}, "added_cations_1e14_per_cm2": {"Ga": 5.44, "Ti": 1.81}, "method": "Learned potentials made this structure. NEP89 quenched the two films, and PET-MAD relaxed them, and then, with every mass set to 25 u, melted the middle of the stack at 5000 K, held it at 3200 K for 4.5 ps, cooled it to 1400 K in 9 ps and then to 100 K, and relaxed it. r²SCAN at 500 eV (PAW, Γ point, dipole correction) then relaxed it for up to 12 steps, towards 0.12 eV/Å. Atoms tagged 0 stayed where the potentials put them, and those tagged 2 moved as one body. The undoped stacks' and crystalline oxides' values were calculated beforehand in the DFT code, with the same PAW files. A threshold shift is the vacuum step of a blank, which is the same stack with a layer of HfO₂, less this stack's.", "check_against_measurements": "This method missed its check: for six elements, differences between mean shifts were 0.32 V off, where 0.25 was allowed and predicting no change gives 0.44. That supports a large change's direction, and not its size. The other quantities are unchecked. No measured shift was compared for Ga. Measured with Ti alone, in other stacks: about +0.25 V for 1 nm of its oxide (Maeng et al., Applied Physics Letters 96, 082905, 2010).", "limits": "There is no silicon channel, gate metal or fixed charge, and the layer was put at the interface by hand. The potentials have no explicit long-range electrostatics. PET-MAD's energies favour large dipoles more than r²SCAN's do, so it probably exaggerates differences between layers. The slab's free faces can set its gap. The melt's height is fixed by an assumed volume for each oxide, which the added thickness mostly repeats.", "note": "This is one small glass. Its step scatters from glass to glass by 0.6 to 1.2 V, depending on the layer, so only the mean of many is a prediction. A state's shares are as the DFT code divides it among the atoms, and another division would give other shares.", "zero_of_the_shifts": "The blank only adds HfO₂ to HfO₂, which should shift nothing, yet its vacuum step lies 0.26 ± 0.05 V from that of the stack with no layer, for an unknown cause. So the zero of these shifts is unsure by about that much, and those from the blank were mostly more negative than the measured ones.", "threshold_shift_of_all_cells_V": {"mean": 0.077, "standard_error": 0.066, "cells": 128, "mean_from_the_stack_with_no_layer": 0.342}, "r2SCAN": {"vacuum_step_hafnia_less_silica_eV": -1.019, "slab_gap_eV": 3.231, "highest_filled_state_shares": {"O": 0.94, "Si": 0.06, "Hf": 0.0, "Ti": 0.0, "Ga": 0.0}, "lowest_empty_state_shares": {"O": 0.21, "Si": 0.01, "Hf": 0.03, "Ti": 0.74, "Ga": 0.01}, "threshold_shift_V": -0.211, "largest_force_left_eV_per_angstrom": 0.08, "dopants": {"Ga": {"effective_coordination_number": 4.34, "oxygen_bond_angstrom": 1.895, "share_of_its_oxygens_on_Si": 0.32, "share_of_its_oxygens_on_Hf": 0.64}, "Ti": {"effective_coordination_number": 4.01, "oxygen_bond_angstrom": 1.849, "share_of_its_oxygens_on_Si": 0.22, "share_of_its_oxygens_on_Hf": 0.44}}, "Si_O_Si_bridges": 42, "oxygens_on_one_Si": 12, "O_O_bonds": 0}, "structure_from_the_learned_potentials": {"cell_angstrom": [10.5, 10.5, 29.0], "elements": "O Si O O Si Si O O O O O Si O Si O Si O O Si O O O O Si Si O Si O Si O Si O O O Si Si O O Si O O O Si O Si O Si Si Si O O O Si Si O O O Si O O O O O O O Si O O O O O O O O O Hf Hf O O O O O O O O Hf O O O O O O O Hf O O O O O O Hf Hf O O O O Hf O Hf Hf O O O Hf Hf O O O O Hf O O O Hf O Hf O O O Hf Hf Hf O Hf O Hf O Hf Hf Hf Hf O O Hf O O O Ti Ti O O Ga O O Ga O Ga Ga O O O O O Ga Ga", "tags": "100000110010011000101101101111001010101110010001001100001110001000001010212211122222122112221212211112211111122111121221112122222222221111221111111111111111111111111", "positions_angstrom": [[8.314, 9.5, 9.727], [5.124, 1.172, 6.333], [5.323, 3.706, 8.671], [8.865, 1.651, 6.036], [7.66, 2.62, 6.555], [10.136, 1.412, 7.006], [8.086, 1.91, 13.714], [3.799, 0.372, 10.642], [8.237, 4.099, 6.303], [4.528, 6.225, 8.677], [0.171, 8.084, 12.443], [8.641, 9.618, 8.163], [7.549, 8.554, 5.312], [6.481, 1.42, 14.003], [6.168, 2.62, 15.101], [0.167, 6.698, 8.697], [8.772, 8.165, 7.461], [3.753, 8.69, 9.138], [2.88, 9.961, 9.593], [9.89, 0.076, 7.885], [9.54, 1.864, 10.563], [5.403, 1.392, 12.775], [0.75, 8.021, 7.901], [0.949, 7.883, 11.04], [2.877, 10.165, 16.284], [2.434, 0.303, 8.197], [7.188, 8.798, 10.657], [7.992, 7.977, 11.776], [1.95, 4.927, 10.925], [3.221, 4.41, 10.047], [5.025, 7.752, 8.722], [9.002, 6.321, 5.493], [6.043, 1.795, 10.379], [10.246, 2.674, 8.035], [9.11, 8.364, 12.882], [6.013, 2.256, 8.868], [9.046, 9.973, 13.069], [3.163, 4.462, 7.274], [10.292, 2.845, 9.681], [1.949, 6.592, 10.993], [6.183, 9.862, 11.351], [3.552, 1.296, 5.953], [1.809, 5.321, 6.972], [6.588, 10.487, 14.683], [9.44, 5.14, 6.521], [1.423, 5.681, 8.525], [2.34, 0.419, 6.587], [9.418, 0.841, 13.823], [8.935, 7.883, 5.853], [7.305, 10.165, 7.439], [1.657, 9.253, 10.463], [10.215, 3.45, 15.287], [4.047, 4.688, 8.666], [1.264, 8.144, 6.352], [5.156, 1.198, 7.971], [0.493, 4.634, 6.251], [6.239, 7.827, 9.782], [5.286, 0.698, 11.291], [2.031, 4.599, 12.498], [9.471, 5.82, 7.999], [0.996, 1.225, 6.181], [10.416, 8.448, 5.448], [5.333, 6.941, 18.0], [2.024, 6.709, 6.105], [6.22, 2.295, 5.843], [6.49, 9.203, 6.39], [7.465, 2.416, 8.159], [5.609, 8.139, 7.246], [10.235, 7.297, 10.097], [2.268, 9.375, 6.065], [0.642, 4.075, 10.287], [5.518, 10.246, 5.656], [4.426, 4.987, 23.638], [4.974, 4.935, 16.554], [6.91, 10.236, 21.871], [8.385, 3.237, 23.258], [9.475, 6.768, 19.546], [5.587, 10.258, 17.927], [0.178, 8.43, 20.007], [1.66, 3.233, 21.872], [4.428, 8.485, 23.635], [6.908, 3.238, 21.875], [9.633, 3.245, 21.67], [4.428, 1.486, 23.635], [3.745, 6.224, 14.582], [5.796, 4.987, 22.165], [4.386, 10.238, 21.678], [9.358, 0.611, 15.439], [6.848, 8.302, 16.244], [1.661, 6.733, 21.874], [1.986, 1.481, 23.685], [9.68, 1.489, 23.624], [8.31, 1.542, 19.89], [0.547, 4.984, 22.157], [8.197, 4.747, 19.315], [7.24, 8.488, 23.686], [1.985, 4.981, 23.687], [0.327, 1.479, 20.041], [2.677, 3.486, 15.005], [3.035, 8.469, 19.759], [1.611, 1.52, 18.38], [0.55, 8.482, 22.155], [4.382, 6.739, 21.68], [5.755, 3.05, 17.974], [8.34, 2.67, 17.517], [2.964, 4.929, 19.558], [6.971, 1.379, 18.468], [3.199, 2.851, 17.759], [6.846, 8.53, 18.45], [0.551, 1.483, 22.154], [7.241, 1.486, 23.685], [0.362, 1.458, 13.471], [8.056, 10.181, 18.1], [9.502, 10.127, 19.616], [4.254, 3.178, 19.53], [1.986, 8.485, 23.686], [4.096, 0.732, 15.751], [6.91, 6.736, 21.876], [1.663, 10.234, 21.869], [4.356, 3.059, 16.152], [5.501, 4.988, 19.851], [8.226, 8.434, 19.901], [9.679, 4.989, 23.631], [9.499, 3.229, 19.525], [9.681, 8.485, 23.626], [8.386, 6.735, 23.259], [4.381, 3.242, 21.68], [9.633, 6.738, 21.67], [7.239, 4.986, 23.688], [3.131, 3.232, 23.264], [8.387, 10.235, 23.256], [5.798, 1.486, 22.164], [9.636, 10.237, 21.67], [3.133, 10.233, 23.262], [7.82, 5.201, 16.068], [6.586, 5.155, 18.043], [0.173, 0.054, 18.043], [3.952, 6.789, 19.556], [3.132, 6.732, 23.264], [5.799, 8.487, 22.163], [4.089, 10.154, 19.568], [5.567, 1.459, 19.999], [0.181, 5.009, 20.102], [8.37, 3.313, 15.658], [9.763, 8.19, 16.478], [1.062, 6.148, 15.101], [2.882, 10.372, 17.918], [2.315, 5.257, 14.223], [8.277, 7.215, 15.926], [7.937, 6.824, 18.006], [3.032, 1.483, 19.869], [1.402, 5.019, 18.575], [8.681, 7.478, 14.171], [0.612, 3.344, 18.192], [1.122, 2.338, 14.901], [4.022, 8.769, 16.052], [5.537, 9.814, 15.963], [10.433, 9.981, 16.335], [2.687, 6.607, 17.495], [1.575, 9.097, 15.949], [5.538, 8.553, 20.019], [0.225, 6.322, 17.965], [1.63, 1.043, 16.152], [4.146, 6.749, 16.334], [1.087, 7.278, 16.566]]}, "structure_after_r2SCAN": {"cell_angstrom": [10.5, 10.5, 29.0], "elements": "O Si O O Si Si O O O O O Si O Si O Si O O Si O O O O Si Si O Si O Si O Si O O O Si Si O O Si O O O Si O Si O Si Si Si O O O Si Si O O O Si O O O O O O O Si O O O O O O O O O Hf Hf O O O O O O O O Hf O O O O O O O Hf O O O O O O Hf Hf O O O O Hf O Hf Hf O O O Hf Hf O O O O Hf O O O Hf O Hf O O O Hf Hf Hf O Hf O Hf O Hf Hf Hf Hf O O Hf O O O Ti Ti O O Ga O O Ga O Ga Ga O O O O O Ga Ga", "tags": "100000110010011000101101101111001010101110010001001100001110001000001010212211122222122112221212211112211111122111121221112122222222221111221111111111111111111111111", "positions_angstrom": [[8.332, 9.477, 9.73], [5.124, 1.172, 6.333], [5.323, 3.706, 8.671], [8.865, 1.651, 6.036], [7.66, 2.62, 6.555], [10.136, 1.412, 7.006], [8.007, 1.656, 13.726], [3.782, 0.347, 10.63], [8.237, 4.099, 6.303], [4.528, 6.225, 8.677], [0.139, 7.979, 12.457], [8.641, 9.618, 8.163], [7.549, 8.554, 5.312], [6.407, 1.153, 14.002], [6.099, 2.291, 15.154], [0.167, 6.698, 8.697], [8.772, 8.165, 7.461], [3.753, 8.69, 9.138], [2.86, 9.94, 9.592], [9.89, 0.076, 7.885], [9.43, 1.919, 10.554], [5.348, 1.266, 12.769], [0.75, 8.021, 7.901], [0.945, 7.835, 11.06], [2.763, 9.809, 16.23], [2.434, 0.303, 8.197], [7.203, 8.746, 10.635], [7.965, 7.815, 11.699], [1.936, 4.876, 10.908], [3.211, 4.382, 10.029], [5.025, 7.752, 8.722], [9.002, 6.321, 5.493], [6.024, 1.769, 10.375], [10.246, 2.674, 8.035], [9.05, 8.175, 12.849], [6.013, 2.256, 8.868], [8.909, 9.782, 12.98], [3.163, 4.462, 7.274], [10.238, 2.854, 9.677], [1.932, 6.533, 11.022], [6.193, 9.817, 11.31], [3.552, 1.296, 5.953], [1.809, 5.321, 6.972], [6.464, 10.184, 14.602], [9.44, 5.14, 6.521], [1.423, 5.681, 8.525], [2.34, 0.419, 6.587], [9.335, 0.584, 13.806], [8.935, 7.883, 5.853], [7.305, 10.165, 7.439], [1.658, 9.207, 10.482], [10.114, 3.102, 15.305], [4.047, 4.688, 8.666], [1.264, 8.144, 6.352], [5.156, 1.198, 7.971], [0.493, 4.634, 6.251], [6.253, 7.801, 9.746], [5.276, 0.64, 11.26], [2.021, 4.437, 12.447], [9.471, 5.82, 7.999], [0.996, 1.225, 6.181], [10.416, 8.448, 5.448], [5.21, 6.592, 17.939], [2.024, 6.709, 6.105], [6.22, 2.295, 5.843], [6.49, 9.203, 6.39], [7.465, 2.416, 8.159], [5.609, 8.139, 7.246], [10.237, 7.281, 10.097], [2.268, 9.375, 6.065], [0.617, 4.067, 10.259], [5.518, 10.246, 5.656], [4.251, 4.592, 23.585], [4.844, 4.575, 16.519], [6.735, 9.841, 21.818], [8.21, 2.841, 23.205], [9.325, 6.387, 19.484], [5.454, 9.882, 17.864], [0.026, 8.037, 19.942], [1.486, 2.838, 21.819], [4.253, 8.09, 23.582], [6.732, 2.842, 21.822], [9.458, 2.85, 21.617], [4.254, 1.091, 23.582], [3.675, 5.911, 14.555], [5.62, 4.592, 22.112], [4.211, 9.843, 21.625], [9.258, 0.247, 15.395], [6.731, 7.967, 16.172], [1.486, 6.338, 21.821], [1.811, 1.086, 23.632], [9.505, 1.093, 23.571], [8.147, 1.164, 19.845], [0.372, 4.588, 22.104], [8.049, 4.386, 19.274], [7.065, 8.092, 23.633], [1.81, 4.586, 23.634], [0.164, 1.087, 19.987], [2.589, 3.161, 14.97], [2.887, 8.096, 19.72], [1.471, 1.132, 18.341], [0.375, 8.087, 22.102], [4.207, 6.343, 21.627], [5.594, 2.679, 17.944], [8.174, 2.345, 17.486], [2.81, 4.546, 19.501], [6.825, 1.011, 18.424], [3.042, 2.487, 17.72], [6.71, 8.164, 18.396], [0.376, 1.087, 22.101], [7.066, 1.09, 23.632], [0.281, 1.182, 13.453], [7.919, 9.816, 18.057], [9.36, 9.743, 19.558], [4.098, 2.791, 19.486], [1.811, 8.089, 23.633], [3.981, 0.4, 15.714], [6.734, 6.341, 21.823], [1.488, 9.838, 21.816], [4.236, 2.69, 16.143], [5.344, 4.629, 19.788], [8.076, 8.052, 19.845], [9.504, 4.593, 23.578], [9.332, 2.843, 19.473], [9.506, 8.089, 23.573], [8.211, 6.339, 23.206], [4.206, 2.846, 21.627], [9.458, 6.342, 21.617], [7.064, 4.591, 23.635], [2.956, 2.837, 23.211], [8.212, 9.839, 23.203], [5.623, 1.09, 22.111], [9.461, 9.842, 21.617], [2.958, 9.837, 23.208], [7.712, 4.901, 15.977], [6.439, 4.798, 18.001], [0.04, -0.328, 17.989], [3.795, 6.418, 19.49], [2.958, 6.337, 23.211], [5.624, 8.091, 22.11], [3.944, 9.77, 19.516], [5.415, 1.069, 19.944], [0.02, 4.614, 20.051], [8.26, 3.014, 15.632], [9.646, 7.826, 16.479], [0.971, 5.808, 15.078], [2.758, 10.0, 17.865], [2.249, 4.948, 14.213], [8.165, 6.888, 15.861], [7.801, 6.458, 17.943], [2.877, 1.1, 19.83], [1.242, 4.605, 18.546], [8.622, 7.265, 14.117], [0.453, 2.942, 18.15], [1.04, 2.025, 14.904], [3.908, 8.437, 15.98], [5.422, 9.483, 15.886], [10.321, 9.602, 16.28], [2.595, 6.3, 17.465], [1.464, 8.733, 15.899], [5.388, 8.167, 19.958], [0.107, 5.923, 17.916], [1.514, 0.68, 16.107], [4.051, 6.421, 16.3], [0.982, 6.918, 16.555]]}, "run_times": ["melt and quench of 2 cells with the learned potential PET-MAD, 64 runs (165 atoms): 2,139 to 5,651 s each on 4 vCPUs (AMD EPYC, Intel Xeon).", "r²SCAN relaxation, 128 runs (165 atoms): 107 to 778 s each on 16 vCPUs (AMD EPYC, Intel Xeon).", "HSE06 single point, 4 runs (165 atoms): 545 to 797 s each on 16 vCPUs (AMD EPYC)."]}